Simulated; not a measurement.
{"formula": "YInS2", "space_group": "R3m", "property": "band gap", "method": {"name": "HSE06, without phonons or spin–orbit coupling, but for the values that name the coupling", "program": "dft", "known_error": "In our tests on 150 semiconductors to which it gave 1 to 4 eV, HSE06 missed the measured gap by 0.3 eV on average, and was up to about 1 eV too narrow in ionic ones."}, "notes": ["Coordinates of k are in the reciprocal axes of the conventional cell."], "values": {"band_gap_eV": 1.47, "gap_type": "indirect", "valence_top_at": "zone-boundary point k = (0, 0, 1.5)", "conduction_bottom_at": "zone-boundary point k = (0, 0.5, 1)", "least_direct_gap_eV": 2.53, "least_direct_gap_at": "zone-boundary point k = (0, 0.5, 1)", "band_gap_with_spin_orbit_eV": 1.46}, "structure": {"cell": {"a": 3.946, "c": 22.658}, "sites": [["Y", "3a", 0, 0, 0], ["In", "3a", 0, 0, 0.1708], ["S", "3a", 0, 0, 0.3986], ["S", "3a", 0, 0, 0.5976]], "relaxed_in": "r²SCAN+rVV10", "starting_structure": "a calculated one from the Alexandria database"}, "ground_state": {"method": "r²SCAN+rVV10", "program": "dft", "energy_above_hull_meV_per_atom": 84, "band_gap_eV": 1.1, "magnetic_order": "none"}, "notes_on_the_results": {"notes": ["The gap with spin–orbit coupling is HSE06's, less the 0.01 eV that the coupling takes from the gap in r²SCAN on this structure.", "The remaining notes are on the crystal's structure and ground state.", "Another structure of this formula, one built by analogy with a form of TlYS₂, in space group R-3m, lies 19 meV per atom below the crystal."]}, "run_times": {"this_property": ["HSE06 single point with band energies (4 atoms, 196 k-points, bands at 3 k-points): 15 s on 16 vCPUs (AMD EPYC).", "r²SCAN single point, 2 runs (4 atoms): 5 s (100 k-points) and 8 s (400 k-points) on 4 vCPUs (AMD EPYC).", "r²SCAN single point with band energies, 2 runs (4 atoms, 100 k-points): 6 s (bands at 21 k-points) and 8 s (bands at 80 k-points) on 4 vCPUs (AMD EPYC).", "r²SCAN+SOC single point with band energies (4 atoms, 100 k-points, with a search for the band edges over many further k-points): 10 s on 16 vCPUs (AMD EPYC).", "Together these used 8.5 vCPU-minutes.", "Of these, the runs added for a study of the band edges with spin–orbit coupling (methods run: r²SCAN, r²SCAN+SOC) used 4.5 vCPU-minutes.", "A calculation may also rest on runs that weren't added for it."]}}